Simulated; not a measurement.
{"formula": "Ti3Pt4Cu", "space_group": "Pmma", "property": "orbital make-up of the electronic states", "method": {"name": "r²SCAN, with Löwdin's projections of the states", "program": "our DFT code", "known_error": "In our tests on 61 crystals, our DFT code and VASP agreed within 0.05 eV on a centre and 1 point on a share nine times in ten, but another choice of orbitals often changes a share by 10 to 60% of itself, and typically moves a centre by 0.1 eV, or by 0.3 for an early metal's d and 0.7 for a metal's p."}, "notes": ["Our DFT code projects the states on free atoms' orbitals, made orthogonal by Löwdin's method, and our own script averages over energy, so counts and shares are approximate.", "A shell's centre is the mean energy of the middle 80% of its filled states, over all its element's atoms, and its marks are the means around their 10% and 90% points. Its count includes its share of the bonds, so a formally empty shell has one too.", "Energies are from the Fermi level, and states are counted down to −12 eV, or −17 for Ti 3d. A shell may have gaps between its marks, so its centre is a mean and needn't be a level. Weight in a distant band can pull a mark far out, and the centre too.", "Densities of states are of both spins, and are converged to about 5%, except beside narrow peaks and in dips. Those at the Fermi level are averaged over about 0.1 eV, so beside a steep edge they take in its tail.", "The rest of the states lies in shells that aren't named, such as most elements' outer s, or in no orbital, as between the atoms. Most metals' empty p shells aren't projected on, so their neighbours' counts and shares take in part of that weight.", "These states are calculated without spin–orbit coupling, which would split Pt 5d.", "The remaining notes are on the crystal's structure and ground state.", "r²SCAN can give a metal moments that are too large, or that the real one lacks, and can choose the wrong order."], "structure": {"cell": {"a": 9.047, "b": 5.557, "c": 4.733}, "sites": [["Ti", "2a", 0, 0, 0], ["Ti", "2e", 0.25, 0, 0.3812], ["Ti", "2f", 0.25, 0.5, 0.3528], ["Pt", "4h", 0, 0.2529, 0.5], ["Pt", "4k", 0.25, 0.2527, 0.8726], ["Cu", "2b", 0, 0.5, 0]], "relaxed_in": "r²SCAN", "starting_structure": "a calculated one from the Alexandria database"}, "values": {"filled_shells": {"Ti 3d": {"electrons_per_atom": 2.8, "centre_eV": -2.45, "lower_mark_eV": -5.7, "upper_mark_eV": -0.3}, "Pt 5d": {"electrons_per_atom": 8.9, "centre_eV": -4.12, "lower_mark_eV": -5.9, "upper_mark_eV": -2.0}, "Cu 3d": {"electrons_per_atom": 9.7, "centre_eV": -2.98, "lower_mark_eV": -4.7, "upper_mark_eV": -1.8}}, "states_at_the_fermi_level_per_eV_per_atom": 0.44, "mean_states_per_eV_per_atom_in_ranges_from_the_fermi_level": {"−1.5 to 0 eV": 0.62, "−0.3 to 0 eV": 0.47, "0 to 0.3 eV": 0.58, "0 to 1.5 eV": 0.96}, "shares_at_the_fermi_level_percent": {"Ti 3d": 61, "Pt 5d": 18, "Cu 3d": 3, "the rest": 19}, "states_at_the_fermi_level_per_eV_per_atom_of_its_element": {"Ti 3d": 0.71, "Pt 5d": 0.15, "Cu 3d": 0.09}}, "ground_state": {"method": "r²SCAN", "program": "our DFT code", "energy_above_hull_meV_per_atom": 44, "magnetic_order": "antiferromagnetic"}, "notes_on_the_results": {"notes": ["Within 1.5 eV of the Fermi level the density of states, per eV and atom and averaged over about 0.1 eV, is highest (1.43) at +1.30 eV. Within 1.5 eV of the Fermi level it is lowest (0.43) at −0.05 eV."]}, "run_times": {"this_property": ["Our DFT code, r²SCAN single point with density of states (32 atoms, 100 k-points, 648-point k-mesh for the density of states, spin-polarised): 6.7 min on 16 vCPUs (Intel Xeon)."]}}